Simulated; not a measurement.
{"formula": "Sr4Al6PoO12", "space_group": "I-43m", "property": "effective masses", "method": {"name": "r²SCAN without spin–orbit coupling or phonons, as the bare bands' conductivity masses, averaged over each edge's carriers at 300 K", "program": "The DFT code and BoltzTraP2 26.3.1"}, "notes": ["The distance to the next band is the least at one k-point, among the states within 0.1 eV of the edge.", "Spin–orbit coupling on its heavy atoms can change the masses markedly.", "The remaining notes are on the crystal's structure and ground state.", "Nearly all the compounds of Po from which the hull is built are copies of like elements' compounds, so a missing competing phase is likelier than usual.", "Without spin–orbit coupling, the gap in r²SCAN of a compound of Pb, Bi or Po can be far wider than the real one, as it is in PbTe and Bi₂Te₃.", "With spin–orbit coupling a gap in r²SCAN is usually too narrow, so it needn't be nearer the real one than the gap without."], "caution": "Some of these results are doubtful; see the notes after them.", "values": {"electron_mass_mₑ": 0.36, "electron_density_of_states_mass_mₑ": 0.35, "effective_density_of_conduction_states_at_300_K_per_cm3": 5.3e+18, "conduction_bottom_at": "Γ", "distance_to_the_next_conduction_band_eV": 1.71, "hole_mass_mₑ": 6.1, "hole_density_of_states_mass_mₑ": 17, "effective_density_of_valence_states_at_300_K_per_cm3": 1.7e+21, "valence_top_at": "N", "distance_to_the_next_valence_band_eV": 0.0}, "structure": {"cell": {"a": 9.418}, "sites": [["Sr", "8c", 0.2143, 0.2143, 0.2143], ["Al", "12d", 0.25, 0.5, 0], ["Po", "2a", 0, 0, 0], ["O", "24g", 0.1575, 0.1575, 0.4708]], "relaxed_in": "r²SCAN", "starting_structure": "a guess, made by putting other elements into another crystal's structure, with its cell estimated from like compounds, by learned potentials and a fit to DFT's volumes"}, "ground_state": {"method": "r²SCAN", "program": "dft", "energy_above_hull_meV_per_atom": 0, "magnetic_order": "none"}, "notes_on_the_results": {"notes": ["The valence band comes within 0.02 eV of its top at Γ too."], "on_the_method": {"known_error": "We have no test on bands as narrow as its holes', whose masses depend strongly on the functional, and whose real carriers often hop as small polarons."}}, "run_times": {"this_property": ["r²SCAN single point with band energies, 3 runs (23 atoms, 3×3×3 k-mesh): from 15 s (bands at 1 k-point) to 49 s (bands at 20 k-points) on 4 vCPUs (Intel Xeon), summing to 1.7 min.", "r²SCAN single point with band energies, 4 runs (23 atoms, 3×3×3 k-mesh): from 37 s (bands at 87 k-points) to 3.2 min (bands at 320 k-points) on 16 vCPUs (Intel Xeon), summing to 6.7 min.", "BoltzTraP2, band interpolation and Boltzmann transport (23 atoms, 4 bands, 154 irreducible k-points): 3 s on 4 vCPUs (AMD EPYC).", "Together these used 1.9 vCPU-hours."]}}